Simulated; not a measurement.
{"formula": "Nd2Te3", "space_group": "Pnma", "property": "a U for most anions' p and metals' d shells, and the gap", "method": {"name": "ACBN0, starting from the crystal as relaxed in r²SCAN+rVV10", "program": "Octopus 16.4; Quantum ESPRESSO 7.5", "run_in": "PBEsol+U by ACBN0", "as_run": ["Octopus calculated a U, less its J, for each shell below, from its own orbitals and occupations by ACBN0, self-consistently in PBEsol, without spin or spin–orbit coupling and with no atom moved."], "by_quantity": ["band gap: PBEsol with ACBN0's U's"], "in_general": "ACBN0 gives most anions' p shells and most metals' filled or filling d shells a U, from their Hartree–Fock energy, self-consistently in PBEsol without spin–orbit coupling. Its orbitals aren't orthogonalised, which can change gaps by 1 eV. A magnet starts from its ground state's order, and its orbitals' states aren't searched. On 67 crystals, four magnetic, our tests missed measured gaps by 0.5 eV on average, and by up to 2.4. Octopus calculates the U's and the bands, and Quantum ESPRESSO checks the gap with the same U's. Our own scripts read the gaps from them.", "caveats": ["Our PAW files hold the 4f electrons of Nd in the core, as those of a trivalent ion, so its 4f moments and levels are left out unless a method treats that shell by name."]}, "notes": ["Octopus calculated a U, less its J, for each shell below, from its own orbitals and occupations by ACBN0, self-consistently in PBEsol, without spin or spin–orbit coupling and with no atom moved.", "The band edges were sought on the k-mesh, and at the ground state's own edges and nearest valleys.", "The 4f electrons of Nd are held in the core, so their levels are left out of the gap.", "The pseudopotential of Nd was made with PBE."], "structure": {"cell": {"a": 12.294, "b": 4.411, "c": 11.982}, "sites": [["Nd", "4c", 0.0166, 0.25, 0.1874], ["Nd", "4c", 0.1961, 0.25, 0.4985], ["Te", "4c", 0.1193, 0.25, 0.9428], ["Te", "4c", 0.2748, 0.25, 0.1982], ["Te", "4c", 0.4569, 0.25, 0.8764]], "relaxed_in": "r²SCAN+rVV10", "starting_structure": "a measured one from the Crystallography Open Database"}, "values": {"band_gap_by_ACBN0_in_eV": 0.43, "mean_U_of_the_most_electronegative_anion's_p_shell_by_ACBN0_in_eV": 3.8}, "notes_on_the_results": {"notes": ["Hubbard U: Te1 5p 4.02, Te2 5p 3.48 and Te3 5p 3.89 eV. No other shell gets one. A state counts towards a U by its share on that shell, so the U is smaller, often by half, where the shell's band mixes with another.", "Band gap: those U's give 0.43 eV (Quantum ESPRESSO, which checks it, gives 0.44 eV). It is direct. In plain PBEsol, on the same structure, the gap is 0.11 eV."]}, "run_times": {"this_calculation": ["Octopus, PBEsol ACBN0 self-consistent DFT+U ground state with a second run without U (20 atoms, 16 k-points, 26×72×72 real-space grid): 1.9 h on 32 vCPUs (Intel Xeon)."]}}